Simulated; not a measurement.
{"property": "migration barrier of a dopant or an impurity", "host": "AlN", "host_structure": "wurtzite", "guest": "Hf", "defect": "interstitial Hf", "charge": 2, "unpaired_electrons": 0, "choice_of_charge": "A rough first look in r²SCAN tried the charges +4, +3 and +2. This one was taken as the lowest of those over part of the gap. It needn't be the stable one at a given Fermi level.", "definition": "The highest point of the lowest path that was found on which the guest can travel without end in at least one direction, counted from the defect's lowest form (a form is a relaxed local minimum), at a fixed charge and spin. As for diffusion in equilibrium, the path needn't pass through that form, though a guest that starts there has to get out of it first. The guest may take a host atom's site while that atom stays beside it (within 3.3 Å for the lowest form, unless the path has a lower one, and about 4.7 Å on the way, or 0.3 Å more in the larger cell). It leaves out the energy to form the defect, and any trapping at others.", "method": "Plane-wave PAW DFT in our DFT code, on the host's r²SCAN lattice, with the supercell fixed and all atoms free. Forms were relaxed from many starts and joined by climbing-image elastic bands, in r²SCAN at 420 eV, in 96 sites with one mean-value k-point. The search then went on from its low forms and hops in 300 sites with the Γ point. In all it took 202 relaxations and 190 bands in r²SCAN. r²SCAN's barrier is from single points on the deciding structures, at 520 eV with one mean-value k-point. HSE06's adds to each of those the change from r²SCAN to HSE06 in the 96-site cell, where both relaxed the forms and the bands. HSE06 had no search of its own. The barrier has no spin polarisation. Single points at 420 eV, with the searches' k-points, then tested the lowest form and the highest saddle against r²SCAN's triplet and, if that lay under 2.5 eV above, against a start with opposite spins. Warnings about magnetism can come from those. A charged cell has a uniform background, and no correction, which would nearly cancel in a barrier. There is no zero-point, thermal, spin–orbit or added dispersion term.", "known_errors": "Against measured barriers of interstitials, r²SCAN missed 13 in covalent semiconductors, mostly silicon, by 0.11 eV on average (at worst 0.75 too low); 5 of H, Li and He in TiO₂, SnO₂ and In₂O₃ by 0.42 eV on average (at worst 1.15 too low); and 10 loosely measured ones, most in nitrides, by 0.43 eV on average (at worst 1.15 too low). HSE06 did about as well. None was of a halogen or in HfO₂, ZrO₂ or Al₂O₃, and a measured barrier can include trapping or be along a harder direction. The search can miss a lower form or path. A second one, with other random starts and twice the effort, moved 3 of 97 barriers by over 0.1 eV. VASP, on the same structures, came within 0.02 eV of 18 r²SCAN barriers of closed-shell defects in hosts with a gap, on average, and 0.11 at worst.", "migration_barrier_eV": {"r2SCAN": 2.44, "HSE06": 2.37}, "r2SCAN_barrier_is_for_travel": "within the (0 0 1) plane", "directions": {"about": "These are r²SCAN's as relaxed, and those by extent count from form A. Directions and planes are in the conventional cell, and stand for their equivalents, which together may span more dimensions than one path does. All but the lowest had a lighter search, and so are upper bounds.", "r2SCAN_barriers_by_extent_of_travel_eV": {"within the (0 0 1) plane": 2.44, "in all three dimensions": 2.53}, "if_it_never_rests_on_a_host_site": {"r2SCAN_barrier_eV": 2.03, "from_a_form_whose_r2SCAN_energy_is_eV": 1.15, "which_is": "Hf between the sites. Nearest to the guest are 1 N at 1.96 Å, 4 N at 2.28 Å and 1 Al at 2.38 Å."}}, "path": {"about": "Structures and energies here are r²SCAN's as relaxed, before the final single points, and energies count from form A. A letter stands for all of a form's copies by symmetry, and a hop may be taken either way. Up to five of the lowest forms are listed, with those on the path. Other atoms than those named may lie well off their sites.", "forms": {"A": {"r2SCAN_energy_eV": 0.0, "is": "Hf 0.5 Å from a site of Al, with a displaced Al atom 2.5 Å from it. Nearest to the guest are 3 N at 2.04 to 2.08 Å, 2 N at 2.45 to 2.53 Å and 1 Al at 2.49 Å."}, "B": {"r2SCAN_energy_eV": 0.37, "is": "Hf on a site of Al, with a displaced Al atom 2.6 Å from it. Nearest to the guest are 4 N at 2.03 to 2.13 Å."}, "C": {"r2SCAN_energy_eV": 0.85, "is": "Hf on a site of Al, with a displaced Al atom 2.8 Å from it. Nearest to the guest are 4 N at 2.07 to 2.13 Å."}, "D": {"r2SCAN_energy_eV": 1.0, "is": "Hf on a site of Al, with a displaced Al atom 2.6 Å from it. Nearest to the guest are 4 N at 2.03 to 2.14 Å."}, "E": {"r2SCAN_energy_eV": 1.1, "is": "Hf on a site of Al, with a displaced Al atom 2.6 Å from it. Nearest to the guest are 4 N at 2.04 to 2.11 Å."}, "F": {"r2SCAN_energy_eV": 1.15, "is": "Hf between the sites. Nearest to the guest are 1 N at 1.96 Å, 4 N at 2.28 Å and 1 Al at 2.38 Å."}}, "hops": [{"hop": 1, "between": ["A", "F"], "largest_moves": "Al by 2.8 Å and Hf by 1.9 Å", "r2SCAN_energies_along_it_eV": [0.0, 0.25, 0.4, 0.83, 1.28, 1.66, 2.05, 2.44, 1.86, 1.47, 1.15], "is_the_highest": true, "its_moments_or_occupations_change_on_the_way": true}, {"hop": 2, "between": ["F", "F"], "largest_moves": "Hf by 0.8 Å, Al by 0.8 Å and Al by 0.8 Å", "r2SCAN_energies_along_it_eV": [1.15, 1.48, 1.65, 1.48, 1.15]}], "a_sequence_of_hops_that_repeats": [1, 2, 1], "at_the_highest_saddle": "Nearest to the guest are 3 N at 2.01 to 2.12 Å and 1 Al at 2.41 Å."}, "r2SCAN_as_relaxed_by_sites_in_the_supercell_eV": {"96": 2.32, "300": 2.44, "96, for the larger cell's form and saddle": 2.33}, "structures": {"about": "The cells are the host's r²SCAN ones. The atoms are those within 4.5 Å of the guest, in Å from it, as r²SCAN relaxed them. The saddle needn't lie beside the lowest form.", "space_group": "P6_3mc (186)", "conventional_cell_ang": [[3.107, 0.0, 0.0], [-1.553, 2.69, 0.0], [0.0, 0.0, 4.978]], "supercell_ang": [[0.0, 0.0, 14.935], [15.533, 0.0, 0.0], [-7.767, 13.452, 0.0]], "lowest_form": ["Hf 0.00 0.00 0.00", "N 0.17 2.01 -0.31", "N -1.66 -1.15 -0.31", "N 1.80 -1.04 -0.13", "N 0.08 -0.05 -2.45", "Al -1.45 0.84 1.84", "N 0.03 -0.02 2.53", "Al 1.74 -1.00 -2.05", "Al -1.57 -1.04 -2.18", "Al 0.12 1.88 -2.18", "Al -1.48 2.68 0.27", "Al -3.06 -0.06 0.27", "Al 1.70 2.72 0.46", "Al -1.50 -2.83 0.46", "Al 3.25 -0.05 0.49", "Al 1.67 -2.79 0.49", "Al 1.65 -0.95 3.00", "N -3.10 1.79 -0.20", "N 3.20 1.74 -0.11", "N 0.09 -3.64 -0.11", "Al 0.26 1.84 3.18", "Al -1.46 -1.14 3.18", "N -1.48 2.57 2.46", "N -2.97 -0.01 2.46", "N 1.67 2.67 2.38", "N -1.47 -2.78 2.38", "N 3.18 -0.04 2.39", "N 1.63 -2.73 2.39", "N -1.50 2.68 -2.63", "N -3.07 -0.04 -2.63", "Al -3.07 1.77 -2.09", "N 3.22 -0.04 -2.61", "N 1.64 -2.77 -2.61", "N 1.70 2.69 -2.66", "N -1.48 -2.82 -2.66", "Al 3.21 1.76 -2.02", "Al 0.09 -3.66 -2.02", "Al 0.09 -0.05 -4.46"], "highest_saddle": ["Hf 0.00 0.00 0.00", "N -0.80 -1.49 -1.08", "N 0.84 -0.54 1.85", "N 0.84 1.58 -1.14", "Al 2.38 -0.21 -0.31", "Al -2.40 -0.60 -0.52", "N -0.59 2.07 1.36", "Al -0.73 2.42 -0.56", "N -2.14 -0.57 1.40", "N -2.15 1.24 -1.06", "Al 0.97 1.32 2.23", "Al -0.69 -1.55 2.23", "Al -2.19 1.23 2.04", "Al -0.62 -3.26 -0.45", "Al -0.61 -1.45 -2.97", "Al 2.43 2.31 -0.47", "Al 0.92 1.29 -3.01", "N 2.47 2.14 1.44", "Al 2.46 -1.50 2.13", "N 2.99 -1.62 -1.20", "N -0.62 -3.25 1.46", "N 0.98 -0.54 -3.49", "Al -2.18 1.25 -3.00", "Al 2.56 -3.27 -0.48", "N -2.17 -0.55 -3.54", "N 3.93 1.12 -1.03", "N 3.97 -0.56 1.31", "N -0.64 2.17 -3.57", "Al 2.58 -1.49 -3.02", "N -3.83 -1.50 -1.10", "N -0.66 4.11 -1.11", "N 2.48 -3.24 1.43", "Al -3.75 2.15 -0.47", "N 0.96 -4.11 -1.05", "N 0.94 1.28 4.05", "N -0.67 -1.49 4.07", "Al -0.62 3.93 2.02"]}, "warnings_in_any_run_including_those_set_aside": {"cutoff_below_recommended": "The cutoff of 420 eV is below the recommended 500 eV.", "changed_orbitals": "An atom's p, d or f electrons moved to other orbitals or atoms between two SCF runs.", "neb_electronic_states": "The barrier may be based on energies from two different electronic states.", "neb_end_point": "The last end point is at least 2.221 eV higher than another geometry on the same side of the energy maximum, so the barrier from this end point is underestimated.", "barrier_in_doubt": "Irregular forces or failed SCFs left it unclear whether the highest-energy image is a first-order saddle point.", "lost_moment": "An atom or the cell lost its initial magnetic moment."}, "run_times": ["a first look at one charge, with several r²SCAN relaxations side by side, in our DFT code (97 atoms): 221 s on 16 vCPUs (AMD EPYC).", "a stretch of the search, which is many r²SCAN relaxations and elastic bands, in our DFT code, 8 runs (97 to 301 atoms): 184 to 6,931 s each on 16 vCPUs (AMD EPYC).", "r²SCAN single point, in our DFT code, 2 runs (97 atoms): 12 to 15 s each on 16 vCPUs (AMD EPYC).", "r²SCAN single point, at the higher cutoff and on the finer mesh, in our DFT code, 4 runs (301 atoms): 51 to 68 s each on 16 vCPUs (AMD EPYC).", "relaxations in r²SCAN and then in HSE06, in our DFT code (97 atoms): 87 s on 16 vCPUs (AMD EPYC).", "elastic bands in r²SCAN and then in HSE06, with their ends' relaxations, in our DFT code, 3 runs (97 atoms): 411 to 682 s each on 16 vCPUs (AMD EPYC).", "HSE06 single point, in our DFT code (97 atoms): 51 s on 16 vCPUs (AMD EPYC).", "r²SCAN single points that test a closed shell against spin-polarised states, in our DFT code (301 atoms): 199 s on 16 vCPUs (AMD EPYC).", "r²SCAN and HSE06 single points that test a closed shell against spin-polarised states, in our DFT code, 2 runs (97 atoms): 235 to 239 s each on 16 vCPUs (AMD EPYC)."]}